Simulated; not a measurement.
{"formula": "Sc4CoGa12", "space_group": "Im-3m", "property": "relaxed structure and formation energy", "method": {"name": "r²SCAN", "program": "dft", "known_error": "On alloys and other crystals with few anions or none in our tests, it missed measured formation enthalpies by 0.05 eV per atom and volumes by 1.5% on average. Its competing phases and elements may have used any of our builds. Put on one zero, their energies agreed within 0.13 meV per atom in nine of ten, but about one magnetic run in fifty ended in another state."}, "notes": ["A learned potential took the relaxation's first steps, and DFT finished it. No distortion of lower symmetry was looked for, except any that an order of spins or orbitals brings, so the crystal may be unstable against one.", "The hull is built from a list of measured and predicted phases of these elements, in the same method. Most of those were relaxed by a learned potential and then loosely by DFT, which in a few left the potential's cell as it was.", "In our tests the cohesive energies of 22 transition metals missed by 0.4 eV per atom on average, and a compound carries its elements' errors in proportion.", "The states at the Fermi level are averaged over about 0.1 eV.", "A label such as Ga1 counts that element's sites, in the structure's order.", "The formation energy is relative to hcp Sc (ferromagnetic in r²SCAN, unlike the real metal; the moments lower that metal by about 40 meV per Sc atom), ferromagnetic fcc Co (lower in r²SCAN than its usual form) and α-Ga.", "Our list of phases has no other structure of this formula, so none was compared.", "r²SCAN puts the magnetic metals Cr, Fe and Co too low in energy beside many of their compounds, so one that has been made can seem unstable, most of all where that element is among its competing phases. In our tests, the formation energies of CoSb, Co₂P, Zr₂Co, HfCo₂, FeGe, FeSi and Cr₃Si lay about 0.1 to 0.2 eV per atom above measured ones, but those of Pt's alloys with Cr or Fe (CrPt₃, FePt, FePt₃ and Fe₃Pt) lay about as far below."], "structure": {"cell": {"a": 8.238}, "sites": [["Sc", "8c", 0.25, 0.25, 0.25], ["Co", "2a", 0, 0, 0], ["Ga", "12d", 0.25, 0, 0.5], ["Ga", "12e", 0.2826, 0, 0]], "relaxed_in": "r²SCAN", "before_relaxation": {"source": "a calculated one from the Alexandria database", "space_group": "Im-3m", "cell": {"a": 8.322}, "sites": [["Sc", "8c", 0.25, 0.25, 0.25], ["Co", "2a", 0, 0, 0], ["Ga", "12d", 0.25, 0, 0.5], ["Ga", "12e", 0.2824, 0, 0]]}}, "values": {"formation_energy_eV_per_atom": -0.508, "energy_above_hull_meV_per_atom": 15, "cohesive_energy_eV_per_atom": 3.74, "band_gap_eV": 0.0, "states_at_fermi_level_per_eV_per_atom": 0.25, "unenhanced_sommerfeld_coefficient_mJ_per_K2_per_mol_of_atoms": 0.59, "density_g_per_cm3": 6.39, "volume_Å3_per_atom": 16.44, "magnetic_order": "none", "dimensions_of_bonding": 3, "is_polar": false, "nearest_neighbours_Å": {"Co–Ga": 2.33, "Ga–Ga": 2.73, "Sc–Ga": 2.91}, "neighbours": {"Sc": "12 Ga (6 at 2.91 and 6 at 2.92 Å) [cuboctahedron]", "Co": "6 Ga at 2.33 Å [octahedron]", "Ga1": "8 Ga (4 at 2.73 and 4 at 2.91 Å) and 4 Sc at 2.91 Å [cuboctahedron]", "Ga2": "1 Co at 2.33 Å, 4 Ga at 2.73 Å and 4 Sc at 2.92 Å"}, "shortest_distances_of_other_pairs_Å": {"Sc–Co": 3.57}, "lowest_mixture_of_other_formulas": [{"formula": "Sc2CoGa8", "space_group": "P4/mmm", "share_of_atoms": 0.647, "formation_energy_eV_per_atom": -0.467, "structure_is_from": "the Materials Project"}, {"formula": "ScGa2", "space_group": "Imma", "share_of_atoms": 0.353, "formation_energy_eV_per_atom": -0.624, "structure_is_from": "the Materials Project"}], "energy_above_that_mixture_meV_per_atom": 15}, "notes_on_the_results": {"notes": ["The relaxed crystal is itself among the listed phases, one from Alexandria.", "No lower state came from starting with parallel or opposed spins."]}, "run_times": {"relaxation_and_ground_state": ["The learned potential PET-OMat, first guess at the structure, which DFT may not use (17 atoms): 6 s on 4 vCPUs (AMD EPYC).", "r²SCAN single point, 6 runs (17 atoms): from 10 s (5×5×5 k-mesh, light settings) to 18 s (32 k-points, spin-polarised) on 4 vCPUs (AMD EPYC), summing to 83 s.", "r²SCAN single point, 3 runs: from 13 s (17 atoms, 10×10×10 k-mesh) to 38 s (34 atoms, 108 k-points, spin-polarised, light settings) on 16 vCPUs (AMD EPYC), summing to 66 s.", "r²SCAN relaxation (17 atoms, 6×6×6 k-mesh, 5 steps): 9 s on 16 vCPUs (AMD EPYC).", "r²SCAN single point with band energies (17 atoms, 6×6×6 k-mesh, bands at 47 k-points): 9 s on 16 vCPUs (AMD EPYC).", "Together these used 28 vCPU-minutes."]}}